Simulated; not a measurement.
{"formula": "CaCd2Sb2", "space_group": "P-3m1", "property": "infrared spectrum", "method": {"name": "r²SCAN+rVV10, from the harmonic vibrations at Γ and the Born charges, with the response to a field in r²SCAN", "program": "dft", "known_error": "In our tests of r²SCAN on 200 measured infrared and Raman lines of 41 crystals, half of the frequencies were within 1.6% and nine in ten within 7%, soft ones worst, but no intensity was compared with a measurement."}, "notes": ["By symmetry, the optical modes are 2A1g + 2Eg, seen in Raman spectra alone; and 2A2u + 2Eu, seen in infrared spectra alone.", "Only a few kinds of bond are examined in naming a mode's motion, so it may also stretch others.", "The lines are at their harmonic, transverse frequencies. Stability away from Γ wasn't calculated. Intensities are areas, averaged over directions and for a mole of the formula as it's written. A relative one has the largest as 100, and is null where symmetry forbids the line. Brackets give the direction of the field that is absorbed. Only the main shares of the kinetic energy are given.", "The values leave out spin–orbit coupling.", "The remaining notes are on the crystal's structure and ground state.", "Without spin–orbit coupling, a narrow gap in r²SCAN+rVV10 of a compound of Sb, Te, Hg or Tl can be too wide as well as too narrow.", "With spin–orbit coupling a gap in r²SCAN+rVV10 is usually too narrow, so it needn't be nearer the real one than the gap without."], "values": {"infrared_active_lines": 4, "strongest_line_cm-1": 150, "its_intensity_km_per_mol": 857, "total_intensity_km_per_mol": 1428, "highest_polar_longitudinal_frequency_cm-1": 194, "lines": [{"frequency_cm-1": 49, "symmetry": "Eg", "relative_intensity": null, "raman_active": true, "kinetic_energy": "Cd 53%, Sb 47%"}, {"frequency_cm-1": 86, "symmetry": "A1g", "relative_intensity": null, "raman_active": true, "kinetic_energy": "Cd 91%"}, {"frequency_cm-1": 115, "symmetry": "Eu (⊥ c)", "relative_intensity": 7, "raman_active": false, "kinetic_energy": "Cd 49%, Ca 31%, Sb 20%", "motion": "stretches Cd–Sb"}, {"frequency_cm-1": 120, "symmetry": "A2u (∥ c)", "relative_intensity": 39, "raman_active": false, "kinetic_energy": "Sb 52%, Cd 43%", "motion": "stretches Cd–Sb"}, {"frequency_cm-1": 129, "symmetry": "A1g", "relative_intensity": null, "raman_active": true, "kinetic_energy": "Sb 91%", "motion": "stretches Cd–Sb"}, {"frequency_cm-1": 139, "symmetry": "Eg", "relative_intensity": null, "raman_active": true, "kinetic_energy": "Sb 53%, Cd 47%", "motion": "stretches Cd–Sb"}, {"frequency_cm-1": 150, "symmetry": "Eu (⊥ c)", "relative_intensity": 100, "raman_active": false, "kinetic_energy": "Ca 61%, Sb 32%"}, {"frequency_cm-1": 171, "symmetry": "A2u (∥ c)", "relative_intensity": 21, "raman_active": false, "kinetic_energy": "Ca 87%"}]}, "structure": {"cell": {"a": 4.656, "c": 7.568}, "sites": [["Ca", "1a", 0, 0, 0], ["Cd", "2d", "1/3", "2/3", 0.3706], ["Sb", "2d", "1/3", "2/3", 0.7633]], "relaxed_in": "r²SCAN+rVV10", "starting_structure": "a measured one from the Crystallography Open Database"}, "ground_state": {"method": "r²SCAN+rVV10", "program": "dft", "energy_above_hull_meV_per_atom": 0, "magnetic_order": "none"}, "notes_on_the_results": {"notes": ["The Born charges, as means over directions and each element's atoms, are 2.88 for Ca, 2.07 for Cd and −3.51 for Sb."]}, "run_times": {"this_property": ["r²SCAN+rVV10 finite-difference Γ-point phonons with their ground state (5 atoms, 320 k-points): 18 s on 16 vCPUs (AMD EPYC).", "r²SCAN DFPT permittivity and Born charges with their ground state (5 atoms, 320 k-points, further k-points of its own for the field's response): 33 s on 16 vCPUs (AMD EPYC).", "Together these used 14 vCPU-minutes."]}}